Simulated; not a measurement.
{"series": "Ions by the loss of AsH3 from Al(AsH3)X, in the gas", "what_changes": "the ligand X", "about": "These values are gathered from the members' own records, and the series may have further members that aren't given here. A pair of members is compared in the methods that have both. The methods disagree on it if two put it in opposite orders, each by more than any stated margin, and it's otherwise too close to tell if one is within that margin. Signs are counted likewise. A percentage is null where the mean size is within the margin. Agreement between methods doesn't show that they're right.", "quantities": [{"quantity": "the threshold at 0 K of dissociative ionisation, in eV", "methods_and_checks": ["A threshold is the least energy that an electron has to bring for the parts at rest, with no barrier or resonance calculated, and a negative one means that the step gives out energy. Single points in PySCF, in a triple-zeta basis with diffuse functions (quadruple zeta for CCSD(T)), on ωB97X-D3(BJ) structures, with a shared spin–orbit shift and, unless the value is vertical, zero-point energy. A member may never have been made. Each ion has the lowest form that any start reached. Other isomers weren't searched for, and may lie lower. The check that follows covers only the members that are marked as within it. On 16 measured thresholds of dissociative ionisation (of halomethanes, three hydrides and three carbonyls), ωB97M-V is off by a mean of 0.25 eV (2.1%), which passes the limit of 3% that was set beforehand, as do its trends."], "members": [{"member": "e⁻ + AlH(AsH3) → AlH⁺ + AsH3 + 2 e⁻ (X = H)", "ωB97M-V": 8.34, "PBE0-D3(BJ)": 8.41, "r²SCAN-D4": 8.28, "B2GP-PLYP-D3(BJ)": 8.31, "CCSD(T)": 8.43}, {"member": "e⁻ + AlMe(AsH3) → AlMe⁺ + AsH3 + 2 e⁻ (X = Me)", "ωB97M-V": 7.8, "PBE0-D3(BJ)": 7.79, "r²SCAN-D4": 7.66, "B2GP-PLYP-D3(BJ)": 7.79, "CCSD(T)": 7.9}, {"member": "e⁻ + AlCl(AsH3) → AlCl⁺ + AsH3 + 2 e⁻ (X = Cl)", "ωB97M-V": 9.35, "PBE0-D3(BJ)": 9.27, "r²SCAN-D4": 9.07, "B2GP-PLYP-D3(BJ)": 9.25, "CCSD(T)": 9.29}], "agreement": {"margin": 0.05, "all methods": {"on_each_member's_sign": {"agree": 3, "disagree": 0}, "on_each_pair's_order": {"agree": 3, "disagree": 0}}, "PBE0-D3(BJ) against ωB97M-V": {"on_each_member's_sign": {"agree": 3, "disagree": 0}, "on_each_pair's_order": {"agree": 3, "disagree": 0}, "mean_difference": -0.00667, "mean_absolute_difference_as_percent_of_the_mean_size": 0.6, "mean_absolute_difference_in_changes_between_members_as_percent_of_their_mean_size": 9.7}, "r²SCAN-D4 against ωB97M-V": {"on_each_member's_sign": {"agree": 3, "disagree": 0}, "on_each_pair's_order": {"agree": 3, "disagree": 0}, "mean_difference": -0.16, "mean_absolute_difference_as_percent_of_the_mean_size": 1.9, "mean_absolute_difference_in_changes_between_members_as_percent_of_their_mean_size": 14.2}, "B2GP-PLYP-D3(BJ) against ωB97M-V": {"on_each_member's_sign": {"agree": 3, "disagree": 0}, "on_each_pair's_order": {"agree": 3, "disagree": 0}, "mean_difference": -0.0467, "mean_absolute_difference_as_percent_of_the_mean_size": 0.5, "mean_absolute_difference_in_changes_between_members_as_percent_of_their_mean_size": 5.8}, "CCSD(T) against ωB97M-V": {"on_each_member's_sign": {"agree": 3, "disagree": 0}, "on_each_pair's_order": {"agree": 3, "disagree": 0}, "mean_difference": 0.0433, "mean_absolute_difference_as_percent_of_the_mean_size": 1.0, "mean_absolute_difference_in_changes_between_members_as_percent_of_their_mean_size": 10.3}}}, {"quantity": "the threshold at 0 K of dissociative attachment, with the electron on what remains, in eV", "methods_and_checks": ["A threshold is the least energy that an electron has to bring for the parts at rest, with no barrier or resonance calculated, and a negative one means that the step gives out energy. Single points in PySCF, in a triple-zeta basis with diffuse functions (quadruple zeta for CCSD(T)), on ωB97X-D3(BJ) structures, with a shared spin–orbit shift and, unless the value is vertical, zero-point energy. A member may never have been made. Each ion has the lowest form that any start reached. Other isomers weren't searched for, and may lie lower. Thresholds of attachment aren't checked against measurements."], "members": [{"member": "e⁻ + AlH(AsH3) → AlH⁻ + AsH3 (X = H)", "ωB97M-V": 0.09, "PBE0-D3(BJ)": -0.04, "r²SCAN-D4": -0.16, "B2GP-PLYP-D3(BJ)": 0.08, "CCSD(T)": -0.06}, {"member": "e⁻ + AlCl(AsH3) → AlCl⁻ + AsH3 (X = Cl)", "ωB97M-V": 0.06, "PBE0-D3(BJ)": -0.13, "r²SCAN-D4": -0.23, "B2GP-PLYP-D3(BJ)": 0.02, "CCSD(T)": -0.1}], "agreement": {"margin": 0.05, "all methods": {"on_each_member's_sign": {"agree": 0, "disagree": 2}, "on_each_pair's_order": {"agree": 0, "disagree": 0, "too_close_to_tell": 1}}, "PBE0-D3(BJ) against ωB97M-V": {"on_each_member's_sign": {"agree": 0, "disagree": 1, "too_close_to_tell": 1}, "on_each_pair's_order": {"agree": 0, "disagree": 0, "too_close_to_tell": 1}, "mean_difference": -0.16, "mean_absolute_difference_as_percent_of_the_mean_size": 213.3, "mean_absolute_difference_in_changes_between_members_as_percent_of_their_mean_size": null}, "r²SCAN-D4 against ωB97M-V": {"on_each_member's_sign": {"agree": 0, "disagree": 2}, "on_each_pair's_order": {"agree": 0, "disagree": 0, "too_close_to_tell": 1}, "mean_difference": -0.27, "mean_absolute_difference_as_percent_of_the_mean_size": 360.0, "mean_absolute_difference_in_changes_between_members_as_percent_of_their_mean_size": null}, "B2GP-PLYP-D3(BJ) against ωB97M-V": {"on_each_member's_sign": {"agree": 1, "disagree": 0, "too_close_to_tell": 1}, "on_each_pair's_order": {"agree": 0, "disagree": 0, "too_close_to_tell": 1}, "mean_difference": -0.025, "mean_absolute_difference_as_percent_of_the_mean_size": 33.3, "mean_absolute_difference_in_changes_between_members_as_percent_of_their_mean_size": null}, "CCSD(T) against ωB97M-V": {"on_each_member's_sign": {"agree": 0, "disagree": 2}, "on_each_pair's_order": {"agree": 0, "disagree": 0, "too_close_to_tell": 1}, "mean_difference": -0.155, "mean_absolute_difference_as_percent_of_the_mean_size": 206.7, "mean_absolute_difference_in_changes_between_members_as_percent_of_their_mean_size": null}}}]}